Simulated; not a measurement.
{"formula": "BaCo2Sn2", "space_group": "C2/c", "property": "Mössbauer parameters", "of": {"nucleus": "119Sn"}, "method": {"name": "r²SCAN", "program": "dft", "known_error": "In our tests its isomer shifts missed 27 measured ones by 0.12 mm/s on average, and its splittings were typically a quarter off, and too large for tin(II)."}, "notes": ["The parameters are for atoms at rest. Velocities are for the γ ray of 23.87 keV. The splitting has the sign of eQVzz, for the excited level's tabulated quadrupole moment Q of −132 mb (Stone, IAEA, INDC(NDS)-0833, 2021).", "The hyperfine field rests on the calculated magnetic order, leaves out its orbital and dipolar parts, and isn't given as a value. At Sb in Pd₂MnSb it was 15% too large (Phys. Rev. C 13, OSTI 7362589).", "The isomer shift is against CaSnO₃ or SnO₂, from the density at the nucleus by a straight line that is fitted to the measured shifts of 27 sites. How well it ranks similar crystals hasn't been tested.", "Spin–orbit coupling is left out, which can move the gradients at and beside Sn. In our tests it moved some heavy elements' by next to nothing, and Bi's in Bi₂Se₃ by over half.", "The gradients are those of the magnetic state, whose order, uneven filling of the orbitals or slight distortion can give a site a gradient or an asymmetry that the structure's symmetry forbids.", "The remaining notes are on the crystal's structure and ground state.", "r²SCAN puts the magnetic metals Cr, Fe and Co too low in energy beside many of their compounds, so one that has been made can seem unstable, most of all where that element is among its competing phases.", "r²SCAN can give a metal moments that are too large, or that the real one lacks, and can choose the wrong order."], "caution": "The crystal's structure or ground state is in some doubt; see the notes after the results.", "values": {"sites": {"Sn": {"isomer_shift_mm_per_s": 1.91, "quadrupole_splitting_mm_per_s": -1.63, "Vzz_1e21_V_per_m2": 18.2, "asymmetry": 0.71, "Vzz_axis": "at 80° to its shortest bond (to Co)", "contact_hyperfine_field_T": null}}}, "structure": {"cell": {"a": 11.275, "b": 6.467, "c": 8.604, "beta": 128.91}, "sites": [["Ba", "4e", 0, 0.1293, 0.25], ["Co", "8f", 0.0985, 0.3863, 0.9757], ["Sn", "8f", 0.191, 0.368, 0.7649]], "relaxed_in": "r²SCAN", "starting_structure": "a guess, made by putting other elements into a known structure and scaling its cell"}, "ground_state": {"method": "r²SCAN", "program": "dft", "energy_above_hull_meV_per_atom": 280, "magnetic_order": "antiferromagnetic"}, "notes_on_the_results": {"notes": ["At Sn the calculation gives a contact hyperfine field of size 0.5 T.", "By Löwdin's projections, Sn's valence shell holds 1.48 s and 3.07 p electrons, of which the p orbital along the axis of Vzz holds 0.91 electrons, and the two across it 1.08 each on average. These counts move charge from anions to cations, so they compare only between sites with like neighbours, and to about 0.03 electron. In our tests an imbalance of under 0.2 electron followed the gradient poorly. In a few test crystals an s electron was worth about +3.6 mm/s of shift, and a p electron −0.4.", "The remaining notes are on the crystal's structure and ground state.", "The crystal's relaxation began in space group P2_1/c with 20 atoms in the primitive cell, and ended within 0.03 Å of the higher symmetry of space group C2/c.", "Started from a learned potential's guess instead, DFT relaxes the crystal into another form, with space group C2/c and 23.38 Å³ per atom, which is 8 meV per atom lower, and which the energy above the hull doesn't count."]}, "run_times": {"this_property": ["r²SCAN single point with electric field gradients, 2 runs (20 atoms, spin-polarised): 7.9 min (200 k-points) and 22 min (392 k-points) on 16 vCPUs (Intel Xeon).", "r²SCAN single point (20 atoms, 200 k-points, spin-polarised): 12 min on 16 vCPUs (Intel Xeon).", "Together these used 11 vCPU-hours."]}}